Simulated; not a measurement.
{"material": "amorphous SiO₂/largely crystalline HfO₂ with an oxide layer of 50% Mg and 50% Nb", "family": "dipole layers between amorphous silica and largely crystalline hafnia", "design": {"dopant": "Nb", "codopant": "Mg", "share": 50}, "added_cations_1e14_per_cm2": {"Mg": 3.63, "Nb": 3.63}, "method": "Learned potentials made this structure. NEP89 quenched the two films, and PET-MAD relaxed them, and then, with every mass set to 25 u, melted the middle of the stack at 5000 K, held it at 3200 K for 4.5 ps, cooled it to 1400 K in 9 ps and then to 100 K, and relaxed it. r²SCAN at 500 eV (PAW, Γ point, dipole correction) then relaxed it for up to 12 steps, towards 0.12 eV/Å. Atoms tagged 0 stayed where the potentials put them, and those tagged 2 moved as one body. The undoped stacks' and crystalline oxides' values were calculated beforehand in the DFT code, with the same PAW files. A threshold shift is the vacuum step of a blank, which is the same stack with a layer of HfO₂, less this stack's.", "check_against_measurements": "This method missed its check: for six elements, differences between mean shifts were 0.32 V off, where 0.25 was allowed and predicting no change gives 0.44. That supports a large change's direction, and not its size. The other quantities are unchecked. No measured shift was compared for Nb.", "limits": "There is no silicon channel, gate metal or fixed charge, and the layer was put at the interface by hand. The potentials have no explicit long-range electrostatics. PET-MAD's energies favour large dipoles more than r²SCAN's do, so it probably exaggerates differences between layers. The slab's free faces can set its gap. The melt's height is fixed by an assumed volume for each oxide, which the added thickness mostly repeats.", "note": "This is one small glass. Its step scatters from glass to glass by 0.6 to 1.2 V, depending on the layer, so only the mean of many is a prediction. A state's shares are as the DFT code divides it among the atoms, and another division would give other shares.", "zero_of_the_shifts": "The blank only adds HfO₂ to HfO₂, which should shift nothing, yet its vacuum step lies 0.26 ± 0.05 V from that of the stack with no layer, for an unknown cause. So the zero of these shifts is unsure by about that much, and those from the blank were mostly more negative than the measured ones. This layer's mean shift is negative from the blank and positive from the stack with no layer, so the calculation doesn't show which way it moves a threshold.", "threshold_shift_of_all_cells_V": {"mean": -0.062, "standard_error": 0.082, "cells": 128, "mean_from_the_stack_with_no_layer": 0.203}, "r2SCAN": {"vacuum_step_hafnia_less_silica_eV": -2.241, "slab_gap_eV": 2.778, "highest_filled_state_shares": {"O": 0.95, "Si": 0.04, "Hf": 0.0, "Mg": 0.01, "Nb": 0.0}, "lowest_empty_state_shares": {"O": 0.31, "Si": 0.01, "Hf": 0.02, "Mg": 0.0, "Nb": 0.66}, "threshold_shift_V": 1.507, "largest_force_left_eV_per_angstrom": 0.103, "dopants": {"Mg": {"effective_coordination_number": 3.83, "oxygen_bond_angstrom": 1.985, "share_of_its_oxygens_on_Si": 0.36, "share_of_its_oxygens_on_Hf": 0.57}, "Nb": {"effective_coordination_number": 4.65, "oxygen_bond_angstrom": 1.917, "share_of_its_oxygens_on_Si": 0.38, "share_of_its_oxygens_on_Hf": 0.31}}, "Si_O_Si_bridges": 42, "oxygens_on_one_Si": 12, "O_O_bonds": 0}, "structure_from_the_learned_potentials": {"cell_angstrom": [10.5, 10.5, 29.0], "elements": "O O Si O O O O O O O Si O O O Si Si O O Si Si O O Si Si O O Si O Si Si O Si Si Si Si Si O Si Si O Si O Si O O O O O Si O O O O O O Si O O O O O O O Si O O Si O O O O O O Hf Hf Hf O O O Hf O O O O O Hf O O O Hf Hf Hf O O O Hf O O O O O Hf O O O O O O O Hf O O O O Hf O Hf O O Hf Hf O O O Hf O O O O O Hf O Hf Hf Hf Hf O Hf O O O Hf O Hf O Mg O Mg O O O Nb O O Nb O O Mg Mg O O O O O Nb Nb", "tags": "1010001011010010111101101000001110001111111110101111000010000010000101112211222121112211111212222121121221212212111112122111222222211112111222211111111111111111111111", "positions_angstrom": [[8.372, 8.598, 10.201], [10.096, 2.97, 6.233], [0.898, 9.85, 11.348], [10.276, 7.886, 8.356], [8.275, 9.634, 7.712], [0.673, 5.413, 7.474], [8.256, 4.729, 10.556], [6.567, 9.819, 5.568], [1.097, 6.296, 9.925], [8.322, 10.34, 12.09], [7.968, 6.648, 6.582], [4.656, 5.476, 13.142], [10.433, 0.871, 7.777], [6.603, 4.826, 8.574], [4.796, 6.442, 11.818], [10.237, 1.318, 6.222], [4.668, 0.004, 11.509], [9.033, 3.926, 16.252], [3.389, 0.322, 15.031], [2.184, 5.43, 10.759], [8.426, 7.992, 5.726], [2.394, 9.356, 11.675], [5.208, 2.591, 16.174], [3.906, 7.888, 8.132], [3.573, 6.238, 10.789], [9.047, 0.356, 5.598], [1.273, 0.52, 8.608], [5.052, 3.951, 6.752], [8.095, 9.594, 6.1], [8.754, 8.41, 8.664], [5.845, 3.698, 10.865], [3.936, 9.094, 11.176], [3.143, 2.668, 9.868], [2.573, 0.771, 6.068], [4.541, 2.48, 7.203], [5.128, 10.182, 6.233], [0.261, 0.73, 12.002], [9.168, 1.223, 11.975], [8.783, 8.833, 11.73], [8.156, 7.812, 12.824], [6.673, 4.862, 10.203], [4.664, 8.028, 12.187], [4.201, 1.266, 12.423], [2.518, 4.14, 9.85], [1.82, 5.202, 12.319], [2.347, 10.496, 7.504], [8.866, 2.026, 10.596], [4.578, 6.407, 7.983], [9.344, 3.572, 10.276], [10.399, 3.788, 11.524], [6.174, 6.248, 10.971], [3.059, 0.852, 13.566], [7.896, 7.128, 8.151], [5.435, 1.147, 6.915], [3.135, 2.264, 6.407], [9.962, 4.317, 7.195], [2.157, 0.375, 16.059], [4.354, 2.448, 8.809], [2.32, 7.533, 7.893], [6.473, 6.124, 6.224], [8.878, 5.3, 6.472], [1.109, 0.936, 5.387], [4.042, 8.639, 9.611], [0.96, 6.769, 8.368], [9.624, 3.639, 8.642], [4.681, 8.892, 7.118], [5.628, 5.337, 7.375], [1.896, 1.751, 9.403], [3.78, 10.468, 5.309], [10.394, 8.681, 11.857], [3.463, 2.308, 11.414], [0.825, 9.956, 9.732], [5.892, 5.664, 21.681], [7.147, 2.162, 23.262], [8.819, 3.962, 18.337], [6.318, 2.18, 19.58], [8.615, 5.666, 21.867], [5.892, 2.162, 21.68], [5.855, 0.413, 23.637], [3.56, 7.256, 18.32], [5.853, 7.419, 23.636], [10.059, 0.439, 20.021], [6.321, 6.588, 15.082], [2.4, 5.599, 17.984], [0.6, 3.914, 23.629], [9.731, 7.414, 22.155], [2.087, 7.347, 19.796], [10.244, 5.665, 17.964], [7.343, 3.929, 19.849], [3.397, 0.435, 18.111], [8.9, 0.398, 18.344], [7.149, 9.161, 23.262], [7.354, 0.388, 19.841], [3.367, 2.165, 21.876], [5.895, 9.159, 21.679], [9.729, 3.914, 22.154], [0.601, 0.414, 23.629], [7.365, 7.474, 19.797], [8.617, 9.163, 21.868], [4.786, 3.808, 20.034], [7.729, 9.209, 18.012], [4.479, 7.417, 22.167], [7.732, 5.7, 18.1], [8.296, 7.412, 23.685], [3.041, 3.914, 23.689], [4.794, 7.532, 19.973], [5.853, 3.916, 23.637], [2.125, 3.929, 19.831], [8.294, 3.914, 23.681], [1.892, 9.163, 23.262], [10.067, 3.906, 19.977], [0.599, 7.414, 23.629], [5.174, 8.724, 17.594], [9.45, 5.409, 13.926], [6.307, 5.701, 19.61], [1.446, 5.141, 14.861], [1.039, 2.201, 19.599], [0.643, 5.658, 21.673], [4.934, 5.647, 18.19], [1.893, 5.662, 23.261], [7.148, 5.664, 23.262], [10.234, 9.186, 18.071], [4.815, 0.368, 19.598], [5.226, 2.534, 17.845], [9.73, 0.415, 22.156], [3.364, 9.167, 21.876], [3.04, 0.415, 23.691], [3.365, 5.666, 21.875], [0.64, 2.162, 21.674], [8.296, 0.413, 23.684], [4.481, 0.415, 22.168], [7.821, 2.158, 18.145], [8.873, 7.468, 18.29], [1.03, 9.124, 19.568], [6.264, 9.165, 19.507], [4.481, 3.917, 22.165], [10.052, 7.386, 19.979], [3.633, 3.999, 18.349], [2.532, 2.255, 17.982], [0.642, 9.159, 21.674], [8.613, 2.163, 21.868], [1.894, 2.164, 23.261], [3.039, 7.414, 23.69], [0.981, 5.634, 19.563], [5.304, 1.997, 13.289], [3.428, 5.346, 14.853], [4.529, 1.085, 15.995], [10.306, 5.545, 15.946], [3.868, 6.95, 16.082], [0.16, 2.805, 14.556], [6.685, 2.674, 15.517], [7.918, 7.426, 14.665], [4.167, 3.812, 15.976], [9.169, 0.964, 16.04], [0.369, 4.39, 13.38], [2.09, 0.43, 19.686], [4.125, 9.367, 14.868], [0.737, 1.709, 16.175], [5.475, 3.743, 12.669], [8.582, 2.099, 13.246], [2.618, 9.088, 18.092], [10.387, 2.103, 17.979], [7.036, 8.956, 15.195], [9.137, 7.228, 16.076], [5.235, 8.178, 15.777], [8.59, 2.433, 15.136]]}, "structure_after_r2SCAN": {"cell_angstrom": [10.5, 10.5, 29.0], "elements": "O O Si O O O O O O O Si O O O Si Si O O Si Si O O Si Si O O Si O Si Si O Si Si Si Si Si O Si Si O Si O Si O O O O O Si O O O O O O Si O O O O O O O Si O O Si O O O O O O Hf Hf Hf O O O Hf O O O O O Hf O O O Hf Hf Hf O O O Hf O O O O O Hf O O O O O O O Hf O O O O Hf O Hf O O Hf Hf O O O Hf O O O O O Hf O Hf Hf Hf Hf O Hf O O O Hf O Hf O Mg O Mg O O O Nb O O Nb O O Mg Mg O O O O O Nb Nb", "tags": "1010001011010010111101101000001110001111111110101111000010000010000101112211222121112211111212222121121221212212111112122111222222211112111222211111111111111111111111", "positions_angstrom": [[8.415, 8.665, 10.186], [10.096, 2.97, 6.233], [1.022, 9.797, 11.322], [10.276, 7.886, 8.356], [8.275, 9.634, 7.712], [0.673, 5.413, 7.474], [8.26, 4.606, 10.598], [6.567, 9.819, 5.568], [1.15, 6.317, 9.926], [8.474, 10.285, 12.149], [7.968, 6.648, 6.582], [4.82, 5.548, 13.065], [10.433, 0.871, 7.777], [6.603, 4.826, 8.574], [4.922, 6.488, 11.729], [10.237, 1.318, 6.222], [4.758, 0.081, 11.39], [9.451, 3.89, 16.0], [3.738, 0.185, 14.851], [2.318, 5.456, 10.634], [8.426, 7.992, 5.726], [2.518, 9.333, 11.669], [5.573, 2.494, 15.878], [3.906, 7.888, 8.132], [3.684, 6.283, 10.712], [9.047, 0.356, 5.598], [1.273, 0.52, 8.608], [5.052, 3.951, 6.752], [8.095, 9.594, 6.1], [8.754, 8.41, 8.664], [5.81, 3.727, 10.865], [4.052, 9.143, 11.122], [3.127, 2.68, 9.824], [2.573, 0.771, 6.068], [4.541, 2.48, 7.203], [5.128, 10.182, 6.233], [0.406, 0.679, 11.979], [9.322, 1.152, 11.932], [8.902, 8.789, 11.697], [8.287, 7.638, 12.635], [6.702, 4.832, 10.184], [4.825, 8.076, 12.085], [4.287, 1.337, 12.315], [2.59, 4.182, 9.707], [2.03, 5.109, 12.188], [2.347, 10.496, 7.504], [8.996, 1.94, 10.555], [4.578, 6.407, 7.983], [9.383, 3.51, 10.248], [10.504, 3.788, 11.422], [6.291, 6.264, 10.891], [3.225, 0.797, 13.474], [7.896, 7.128, 8.151], [5.435, 1.147, 6.915], [3.135, 2.264, 6.407], [9.962, 4.317, 7.195], [2.563, 0.234, 15.94], [4.354, 2.448, 8.809], [2.32, 7.533, 7.893], [6.473, 6.124, 6.224], [8.878, 5.3, 6.472], [1.109, 0.936, 5.387], [4.08, 8.673, 9.573], [0.96, 6.769, 8.368], [9.624, 3.639, 8.642], [4.681, 8.892, 7.118], [5.628, 5.337, 7.375], [1.856, 1.786, 9.385], [3.78, 10.468, 5.309], [10.514, 8.626, 11.819], [3.423, 2.332, 11.375], [0.915, 9.915, 9.715], [6.527, 5.602, 21.368], [7.782, 2.1, 22.949], [9.369, 3.886, 18.086], [6.866, 2.106, 19.248], [9.25, 5.604, 21.554], [6.528, 2.1, 21.367], [6.49, 0.351, 23.324], [4.13, 7.19, 18.005], [6.488, 7.357, 23.323], [10.64, 0.407, 19.702], [6.77, 6.336, 14.945], [2.943, 5.531, 17.667], [1.235, 3.852, 23.315], [10.366, 7.352, 21.842], [2.679, 7.273, 19.495], [10.776, 5.579, 17.71], [7.915, 3.844, 19.551], [3.947, 0.398, 17.864], [9.452, 0.329, 18.04], [7.784, 9.099, 22.949], [7.932, 0.338, 19.521], [4.002, 2.103, 21.563], [6.53, 9.097, 21.365], [10.365, 3.852, 21.841], [1.236, 0.352, 23.316], [7.949, 7.421, 19.509], [9.252, 9.101, 21.555], [5.382, 3.741, 19.726], [8.285, 9.151, 17.712], [5.114, 7.355, 21.853], [8.287, 5.635, 17.83], [8.932, 7.35, 23.372], [3.677, 3.852, 23.375], [5.398, 7.456, 19.665], [6.489, 3.854, 23.324], [2.703, 3.879, 19.555], [8.929, 3.852, 23.367], [2.527, 9.101, 22.949], [10.655, 3.835, 19.696], [1.235, 7.352, 23.316], [5.749, 8.631, 17.288], [9.715, 5.467, 13.791], [6.871, 5.638, 19.294], [1.753, 5.035, 14.673], [1.592, 2.152, 19.279], [1.278, 5.596, 21.359], [5.486, 5.564, 17.892], [2.528, 5.6, 22.948], [7.784, 5.602, 22.948], [10.8, 9.13, 17.782], [5.39, 0.307, 19.347], [5.691, 2.411, 17.549], [10.365, 0.353, 21.843], [4.0, 9.105, 21.563], [3.676, 0.353, 23.378], [4.001, 5.604, 21.562], [1.275, 2.1, 21.361], [8.931, 0.351, 23.37], [5.116, 0.353, 21.854], [8.331, 2.097, 17.78], [9.424, 7.423, 18.01], [1.622, 9.057, 19.256], [6.838, 9.097, 19.194], [5.116, 3.854, 21.852], [10.657, 7.332, 19.68], [4.169, 3.938, 18.069], [3.051, 2.202, 17.718], [1.277, 9.097, 21.361], [9.248, 2.101, 21.555], [2.529, 2.102, 22.947], [3.674, 7.352, 23.376], [1.562, 5.579, 19.259], [5.371, 2.069, 13.217], [3.714, 5.335, 14.76], [4.9, 0.989, 15.759], [10.727, 5.526, 15.76], [4.318, 6.91, 15.848], [0.485, 2.726, 14.31], [7.049, 2.611, 15.254], [8.377, 7.047, 14.428], [4.551, 3.736, 15.744], [9.652, 0.829, 15.802], [0.619, 4.336, 13.208], [2.65, 0.382, 19.414], [4.551, 9.298, 14.626], [1.182, 1.602, 15.859], [5.71, 3.827, 12.71], [8.807, 2.119, 13.154], [3.214, 9.035, 17.846], [10.901, 2.1, 17.669], [7.497, 8.7, 14.935], [9.6, 7.176, 15.873], [5.743, 8.108, 15.469], [8.953, 2.34, 15.032]]}, "run_times": ["melt and quench of 2 cells with the learned potential PET-MAD, 64 runs (166 atoms): 3,460 to 5,289 s each on 4 vCPUs (AMD EPYC).", "r²SCAN relaxation, 128 runs (166 atoms): 103 to 1,461 s each on 16 vCPUs (AMD EPYC, Intel Xeon).", "HSE06 single point, 4 runs (166 atoms): 423 to 511 s each on 16 vCPUs (AMD EPYC)."]}